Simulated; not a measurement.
{"formula": "PtCu3", "space_group": "Pm-3m", "property": "lattice thermal conductivity", "of": {"temperature_K": 300}, "method": {"name": "the phonons' Boltzmann equation with three-phonon, four-phonon and isotope scattering but none by electrons, and wave-like tunnelling between branches, on forces from r²SCAN", "program": "The DFT code, phono3py 4.13 and FourPhonon 1.3, with our own scripts for the force constants", "known_error": "In our test on six metals, against the lattice's part in published calculations that have the electrons' scattering, three came within 15% and three were about 2 to 4 times too high, and four carbides and nitrides that we checked for their high values were 4 to 9 times too high."}, "notes": ["The conductivity is a mean over directions, for the perfect lattice as it is at 0 K, whether or not that survives to this temperature.", "The force constants were fitted to the forces in 72 randomly displaced supercells, without the long-range forces of Born charges, which need a gap.", "In r²SCAN the crystal has no gap, or one of under 0.1 eV. Heat that electrons carry, which is most of a good metal's, is left out, and so is their scattering of phonons. In our test, InAs, InSb and black phosphorus, whose calculated gaps are under 0.1 eV, came within 13% of their measured conductivities. Cu, TiC and θ-TaN came within 15% of the lattice's part in published calculations that have that scattering, but W was 4 times as high. Al was about 2 to 3.5 times as high as published even without it.", "The strongest bonds set the cubic forces' share, which says little of a loosely held atom.", "The carriers' medians are weighted by the heat that each mode carries, and that of the free path needn't be the product of the other two. These medians follow whichever modes still carry the heat, so more scattering can raise them.", "Branches are counted from the lowest at each wavevector.", "The phonons' mesh has 3,375 wavevectors, and a listed mode's share of the heat is that of all its equivalent wavevectors together. The modes nearest Γ also stand for the longer waves that the mesh misses, so their shares, and those of the lowest frequencies, depend on the mesh.", "Tunnelling between branches is in the conductivity, and is left out of the shares of the heat and of the medians. Tunnelling isn't calculated again for any figure in grains, with one isotope or without four-phonon scattering.", "The grains' walls are taken to scatter every phonon.", "The heat capacity and the diffusivity too are the vibrations' alone.", "The supercells' electrons are smeared by 0.2 eV, which weakens any anomaly that comes from the Fermi surface.", "Wavevectors q are in the reciprocal axes of the conventional cell.", "The values leave out spin–orbit coupling."], "values": {"conductivity_W_per_m_K": 5.7, "isotopically_pure_conductivity_W_per_m_K": 5.8, "conductivity_in_100_nm_grains_W_per_m_K": 4.3, "lattice_thermal_diffusivity_mm2_per_s": 1.8, "isochoric_heat_capacity_MJ_per_m3_K": 3.15, "heat_carriers": {"median_free_path_nm": 14, "median_speed_km_per_s": 2.3, "median_lifetime_ps": 5.3, "percent_of_heat_capacity_that_carries_half_the_heat": 2.3}, "frequency_below_which_heat_is_carried_cm-1": {"50%": 74, "90%": 164}, "percent_of_heat_by_frequency_cm-1": {"0 to 20": 4, "20 to 40": 19, "40 to 60": 14, "60 to 80": 19, "80 to 100": 16, "100 to 120": 11, "120 to 140": 3, "140 to 160": 2, "160 to 180": 6, "180 to 200": 3, "over 200": 3}, "percent_of_heat_by_branch": {"1": 20, "2": 21, "3": 40, "4": 2, "5": 3, "6": 3, "7 to 12": 10}, "modes_that_carry_the_most_heat": [{"branch": 3, "at": "q = (1/15, 0, 0)", "equivalent_wavevectors": 6, "frequency_cm-1": 26, "speed_km_per_s": 4.2, "lifetime_ps": 130, "percent_of_heat": 11.4}, {"branch": 3, "at": "q = (1/15, 1/15, 0)", "equivalent_wavevectors": 12, "frequency_cm-1": 40, "speed_km_per_s": 4.6, "lifetime_ps": 20, "percent_of_heat": 3.4}, {"branch": 3, "at": "q = (2/15, 1/15, 0)", "equivalent_wavevectors": 24, "frequency_cm-1": 61, "speed_km_per_s": 4.2, "lifetime_ps": 13, "percent_of_heat": 3.0}, {"branch": 3, "at": "q = (2/15, 1/15, 1/15)", "equivalent_wavevectors": 24, "frequency_cm-1": 69, "speed_km_per_s": 4.3, "lifetime_ps": 11, "percent_of_heat": 2.6}, {"branch": 1, "at": "q = (2/15, 1/15, 0)", "equivalent_wavevectors": 24, "frequency_cm-1": 27, "speed_km_per_s": 2.7, "lifetime_ps": 17, "percent_of_heat": 1.6}, {"branch": 1, "at": "q = (1/15, 0, 0)", "equivalent_wavevectors": 6, "frequency_cm-1": 16, "speed_km_per_s": 2.7, "lifetime_ps": 44, "percent_of_heat": 1.5}, {"branch": 2, "at": "q = (1/15, 0, 0)", "equivalent_wavevectors": 6, "frequency_cm-1": 16, "speed_km_per_s": 2.7, "lifetime_ps": 44, "percent_of_heat": 1.5}, {"branch": 3, "at": "q = (1/5, 2/15, 1/15)", "equivalent_wavevectors": 48, "frequency_cm-1": 98, "speed_km_per_s": 3.4, "lifetime_ps": 5.3, "percent_of_heat": 1.5}], "heat_capacity_weighted_anharmonic_linewidth_percent_of_frequency": 2.1, "cubic_forces_at_classical_thermal_displacements_percent_of_harmonic": 19, "four_phonon_percent_of_heat_carrying_phonons_scattering": 8, "tunnelling_percent_of_conductivity": 2}, "structure": {"cell": {"a": 3.684}, "sites": [["Pt", "1a", 0, 0, 0], ["Cu", "3c", 0, 0.5, 0.5]], "relaxed_in": "r²SCAN", "starting_structure": "a calculated one from the Materials Project"}, "ground_state": {"method": "r²SCAN", "program": "dft", "energy_above_hull_meV_per_atom": 0, "magnetic_order": "none"}, "notes_on_the_results": {"notes": ["The conductivity would be 9% higher without four-phonon scattering, and 1% lower in the relaxation-time approximation.", "Our own correction for the longest sound waves, which phono3py's mesh samples poorly, gives 9% of the conductivity.", "A separate calculation of its harmonic spectrum, by frozen waves, found no imaginary mode at its own wavevectors."]}, "run_times": {"this_property": ["Drawing of randomly displaced supercells: 1 s on 4 vCPUs (Intel Xeon).", "r²SCAN single point, 64 runs: from 14 s (16 atoms, 105 k-points) to 3.2 min (32 atoms, 144 k-points) on 16 vCPUs, summing to 50 min.", "r²SCAN single point, 12 runs: from 32 s (16 atoms, 4×4×4 k-mesh) to 60 s (16 atoms, 84 k-points) on 4 vCPUs, summing to 9.5 min.", "phono3py and FourPhonon, phonon Boltzmann transport with three-phonon scattering and randomly sampled four-phonon processes, after a fit of force constants to given forces (4 atoms, 3,375 three-phonon q-points): 76 s on 16 vCPUs (AMD EPYC).", "Together these used 14 vCPU-hours."]}}